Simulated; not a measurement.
{"formula": "Ba5Sb4", "space_group": "Cmce", "property": "band gap under pressure", "method": {"name": "r²SCAN+rVV10, from cells of slightly less and more volume with the shape and atoms relaxed, at 0 K", "program": "dft", "known_error": "In our tests of r²SCAN on nine mostly stiff crystals without moments, the gap's dE/d ln V was on average 1.0 eV from the measured one and its dE/dP 7 meV per GPa, though a soft crystal's error per GPa can be many times that."}, "notes": ["The slopes leave out spin–orbit coupling, which can change them."], "caution": "The crystal's structure or ground state is in some doubt; see the notes after the results.", "values": {"gap_slope_with_pressure_meV_per_GPa": -48.4, "gap_slope_with_log_volume_eV": 1.51, "least_direct_gap_slope_with_log_volume_eV": 1.0, "hydrostatic_bulk_modulus_GPa": 31.2}, "structure": {"cell": {"a": 17.788, "b": 9.055, "c": 9.102}, "sites": [["Ba", "4a", 0, 0, 0], ["Ba", "16g", 0.1462, 0.1697, 0.3342], ["Sb", "8d", 0.1987, 0, 0], ["Sb", "8f", 0, 0.1129, 0.6127]], "relaxed_in": "r²SCAN+rVV10", "starting_structure": "a measured one from the Crystallography Open Database"}, "ground_state": {"method": "r²SCAN+rVV10", "program": "dft", "energy_above_hull_meV_per_atom": 0, "band_gap_eV": 0.45, "band_gap_with_spin_orbit_eV": 0.43, "magnetic_order": "none"}, "notes_on_the_results": {"notes": ["With 2% less and more volume (steps of 0.02 in ln V), and the shape and atoms relaxed, the pressure changes by +0.65 and −0.60 GPa, which is a bulk modulus of 31.2 GPa. Each 1% of volume changes a by 0.37%, b by 0.31% and c by 0.32%.", "The r²SCAN+rVV10 gap changes by −31 meV when squeezed and by +29 meV when stretched, so dE/d ln V is 1.51 eV and dE/dP is −48.4 meV per GPa.", "The least direct gap changes by −21 meV when squeezed and by +19 meV when stretched, so its dE/d ln V is 1.00 eV and its dE/dP is −32.2 meV per GPa.", "The remaining notes are on the crystal's structure and ground state.", "In r²SCAN+rVV10, a gap as narrow as this crystal's is often half the real one, or less."]}, "run_times": {"this_property": ["r²SCAN+rVV10 relaxation in a fixed cell, 6 runs (18 atoms, 72 k-points): from 17 s (1 step) to 28 s (4 steps) on 16 vCPUs (AMD EPYC), summing to 2.4 min.", "r²SCAN+rVV10 single point with band energies, 3 runs (18 atoms, 36 k-points, bands at 27 k-points): 15 to 22 s each on 16 vCPUs (AMD EPYC), summing to 57 s.", "Together these used 53 vCPU-minutes."]}}